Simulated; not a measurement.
{"formula": "MoAl12", "space_group": "Im-3", "property": "surface energy and work function", "of": {"face": "(1 1 0)", "terminations": ["2 Al, with 2 Al at 0.64 Å and Al at 1.00 Å beneath it as cut", "2 Al, with 2 Al at 1.03 Å and 2 Al at 1.67 Å beneath it as cut"]}, "method": {"name": "r²SCAN on a slab", "program": "dft", "known_error": "In our r²SCAN tests, work functions were 0.2 eV too low on average and up to 0.7 (37 faces of 16 crystals), and five elements' mean surface energies within 21% of measurement; compounds' are untested."}, "notes": ["The surface stress is rough: in our test on one face of a metal, it went from 0.8 to 1.9 N/m with the mesh and the thickness.", "The cut breaks 39.8 Al–Al (2.77 to 2.90 Å) and 2.5 Mo–Al (2.71 Å) bonds per nm², for the two new faces together.", "The slab's two sides differ, so its energy and stress are their means, and any pair of numbers is in the order of the terminations.", "The slab is bare and stoichiometric. A learned potential (PET-OMat) chose its cut and starting positions, from which r²SCAN relaxed it, with its middle held. A reconstruction may have been missed, and no other thickness was tried."], "values": {"mean_surface_energy_J_per_m2": 1.32, "work_function_eV": [4.06, 4.67], "mean_tensile_surface_stress_averaged_over_directions_N_per_m": 0.7, "outer_atoms_move_out_from_slab_middle_A": [{"Al": -0.18}, {"Al": {"least": -0.3, "greatest": 0.13}}]}, "structure": {"cell": {"a": 7.536}, "sites": [["Mo", "2a", 0, 0, 0], ["Al", "24g", 0, 0.1867, 0.3073]], "relaxed_in": "r²SCAN", "starting_structure": "a calculated one from the Materials Project", "slab": {"atoms": 26, "thickness_A": 10.7, "surface_cell": {"a": 6.53, "b": 6.53, "gamma": 109.5}}}, "ground_state": {"method": "r²SCAN", "program": "dft", "energy_above_hull_meV_per_atom": 15, "magnetic_order": "none"}, "notes_on_the_results": {"notes": ["Another cut of this face gives 1.18 J/m²."]}, "run_times": {"this_property": ["The learned potential PET-OMat, first guess at the structure, which DFT may not use (13 atoms): 9 s on 4 vCPUs (Intel Xeon).", "The learned potential PET-OMat, screening and relaxations of candidate slabs, 4 runs: from 31 s (at most 112 atoms, 1 face) to 2.4 min (at most 112 atoms, 8 faces) on 16 vCPUs (Intel Xeon), summing to 4.9 min.", "r²SCAN relaxation in a fixed cell, 5 runs (cell with vacuum): from 24 s (26 atoms, 36 k-points, 5 steps) to 11 min (52 atoms, 24 k-points, 16 steps) on 16 vCPUs, summing to 17 min.", "r²SCAN single point, 8 runs: from 13 s (13 atoms, 1,152 k-points) to 76 s (52 atoms, 54 k-points, cell with vacuum) on 16 vCPUs, summing to 4.7 min.", "Together these used 7.1 vCPU-hours.", "These runs were for 5 cuts of its faces together."]}}